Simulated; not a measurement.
{"formula": "Y5Si3", "space_group": "P6_3/mcm", "property": "relaxed structure and formation energy", "method": {"name": "r²SCAN", "program": "dft", "known_error": "On alloys and other crystals with few anions or none in our tests, it missed measured formation enthalpies by 0.05 eV per atom and volumes by 1.5% on average."}, "notes": ["A learned potential took the relaxation's first steps, and DFT finished it. No distortion of lower symmetry was looked for, except any that an order of spins or orbitals brings, so the crystal may be unstable against one.", "The hull is built from a list of measured and predicted phases of these elements, in the same method. Most of those were relaxed by a learned potential and then loosely by DFT, which in a few left the potential's cell as it was.", "In our tests the cohesive energies of 22 transition metals missed by 0.4 eV per atom on average, and a compound carries its elements' errors in proportion.", "The states at the Fermi level are averaged over about 0.1 eV.", "A label such as Y1 counts that element's sites, in the structure's order.", "The formation energy is relative to hcp Y (ferromagnetic in r²SCAN, unlike the real metal; the moments lower it by about 40 meV per atom) and diamond Si."], "caution": "Some of these results are doubtful; see the notes after them.", "structure": {"cell": {"a": 8.455, "c": 6.401}, "sites": [["Y", "4d", "1/3", "2/3", 0], ["Y", "6g", 0.2435, 0, 0.25], ["Si", "6g", 0.6062, 0, 0.25]], "relaxed_in": "r²SCAN", "before_relaxation": {"source": "a calculated one from the Materials Project", "space_group": "P6_3/mcm", "cell": {"a": 8.453, "c": 6.401}, "sites": [["Y", "4d", "1/3", "2/3", 0], ["Y", "6g", 0.2434, 0, 0.25], ["Si", "6g", 0.6061, 0, 0.25]]}}, "values": {"formation_energy_eV_per_atom": -0.784, "energy_above_hull_meV_per_atom": 0, "cohesive_energy_eV_per_atom": 5.11, "band_gap_eV": 0.0, "states_at_fermi_level_per_eV_per_atom": 0.51, "unenhanced_sommerfeld_coefficient_mJ_per_K2_per_mol_of_atoms": 1.2, "density_g_per_cm3": 4.43, "volume_Å3_per_atom": 24.76, "magnetic_order": "none", "dimensions_of_bonding": 3, "is_polar": false, "nearest_neighbours_Å": {"Y–Si": 2.91}, "neighbours": {"Y1": "6 Si at 3.05 Å and 8 Y (2 at 3.20 and 6 at 3.64 Å)", "Y2": "5 Si (2 at 2.91, 1 at 3.07 and 2 at 3.44 Å) and 6 Y (2 at 3.57 and 4 at 3.64 Å)", "Si": "9 Y (7 at 2.91 to 3.07 and 2 at 3.44 Å)"}, "shortest_distances_of_other_pairs_Å": {"Si–Si": 3.67}, "lowest_mixture_of_other_formulas": [{"formula": "Y3Si2", "space_group": "P4/mbm", "share_of_atoms": 0.938, "formation_energy_eV_per_atom": -0.778, "structure_is_by_analogy": true}, {"formula": "Y", "share_of_atoms": 0.062}], "energy_above_that_mixture_meV_per_atom": -54}, "measured": ["Measured: Sommerfeld coefficient 2.77 mJ/(K²·mol of atoms) (low-temperature specific heat).", "Measured: band gap 0 eV (a metal, no gap).", "Measured: density 4.514 g/cm³ (X-ray)."], "notes_on_the_results": {"notes": ["Learned potentials relaxed some other structures of this formula and put them higher, and DFT didn't calculate them, so one may still be lower. The nearest is in space group I4/mcm, and is estimated to lie about 55 meV per atom higher.", "The relaxed crystal is itself among the listed phases, one from the Materials Project, and the Materials Project or the COD lists a sample in its space group.", "No lower state came from starting with parallel or opposed spins."]}, "run_times": {"relaxation_and_ground_state": ["r²SCAN single point, 3 runs (16 atoms): from 9 s (150 k-points, light settings) to 28 s (36 k-points, spin-polarised) on 4 vCPUs (AMD EPYC), summing to 54 s.", "r²SCAN single point, 8 runs (spin-polarised, light settings): from 8 s (16 atoms, 150 k-points) to 1.9 min (32 atoms, 75 k-points) on 16 vCPUs, summing to 5.8 min.", "r²SCAN relaxation (16 atoms, 150 k-points, 4 steps): 13 s on 16 vCPUs (AMD EPYC).", "r²SCAN single point with band energies (16 atoms, 150 k-points, bands at 68 k-points): 18 s on 16 vCPUs (AMD EPYC).", "Together these used 1.7 vCPU-hours."]}}